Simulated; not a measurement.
{"formula": "Zr6CoNi", "space_group": "I4/mmm", "property": "plasma frequency and Fermi velocity", "method": {"name": "r²SCAN", "program": "The DFT code and BoltzTraP2 26.3.1", "known_error": "In our tests on 28 metals, its plasma frequencies missed the measured ones by 13% in the median and were mostly too high, most of all in the magnets Fe and FeSn, at 1.7 and 2.6 times the measured."}, "notes": ["BoltzTraP2 interpolated the bands from 117 irreducible k-points. The sums over the Fermi surface are at 300 K, without spin–orbit coupling. The plasma frequency is Drude's, unscreened. All electrons are taken to have one mean free path λ, which isn't calculated. Correlations that make electrons heavier are left out.", "These are the figures of the magnetic order that is given, and can change much with that order.", "The remaining notes are on the crystal's structure and ground state.", "r²SCAN puts the magnetic metals Cr, Fe and Co too low in energy beside many of their compounds, so one that has been made can seem unstable, most of all where that element is among its competing phases.", "r²SCAN can give a metal moments that are too large, or that the real one lacks, and can choose the wrong order."], "caution": "The crystal's structure or ground state is in some doubt; see the notes after the results.", "structure": {"cell": {"a": 4.563, "c": 15.146}, "sites": [["Zr", "4e", 0, 0, 0.2496], ["Zr", "8g", 0, 0.5, 0.1056], ["Co", "2a", 0, 0, 0], ["Ni", "2b", 0, 0, 0.5]], "relaxed_in": "r²SCAN", "starting_structure": "a calculated one from the Alexandria database"}, "values": {"plasma_frequency_eV": 3.44, "rms_fermi_velocity_1e5_m_per_s": 3.7, "resistivity_times_mean_free_path_1e-16_ohm_m2": 16.5, "lowest_plasma_frequency_eV": 2.82, "highest_plasma_frequency_eV": 3.71, "resistivity_times_mean_free_path_along_best_axis_1e-16_ohm_m2": 14.1, "resistivity_times_mean_free_path_along_worst_axis_1e-16_ohm_m2": 25.0, "spin_polarisation_of_current_percent": -3}, "ground_state": {"method": "r²SCAN", "program": "dft", "energy_above_hull_meV_per_atom": 51, "magnetic_order": "ferrimagnetic"}, "notes_on_the_results": {"notes": ["The plasma frequency is 3.71 eV in the ab plane and 2.82 along c, with a root mean square of 3.44.", "The resistivity times λ is 14.1 × 10⁻¹⁶ Ω m² in the ab plane and 25.0 along c, with a harmonic mean of 16.5.", "The mean plasma frequency is 2.40 eV for the majority spin and 2.46 eV for the minority spin, which add in squares. In these sums the two spins have 0.30 and 0.35 states per eV and atom, with root-mean-square velocities of 3.78 and 3.63 × 10⁵ m/s. With one relaxation time, the current's spin polarisation is 3%, in favour of the minority spin.", "The remaining notes are on the crystal's structure and ground state.", "Another structure of this formula, one from OQMD in space group Amm2, lies 36 meV per atom below the crystal."]}, "run_times": {"this_property": ["r²SCAN single point with band energies, 3 runs (8 atoms, 576 k-points, spin-polarised): from 16 s (bands at 60 k-points) to 38 s (bands at 320 k-points) on 16 vCPUs (Intel Xeon), summing to 71 s.", "BoltzTraP2, band interpolation and Boltzmann transport, 2 runs (8 atoms, 18 bands): 4 s (60 irreducible k-points) and 5 s (117 irreducible k-points) on 4 vCPUs (Intel Xeon).", "Together these used 20 vCPU-minutes."]}}